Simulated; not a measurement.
{"formula": "KTlHg2F8", "space_group": "P2/m", "property": "band gap", "method": {"name": "HSE06, without phonons or spin–orbit coupling, but for the values that name the coupling", "program": "dft", "known_error": "In our tests on 150 semiconductors to which it gave 1 to 4 eV, HSE06 missed the measured gap by 0.3 eV on average, and was up to about 1 eV too narrow in ionic ones."}, "notes": ["The change that spin–orbit coupling makes to the gap is from HSE06 made self-consistent with it.", "In our tests on 16 gaps under 4 eV, HSE06 with the coupling was 0.2 eV narrower than measured on average, and it can be 1 eV narrower in an ionic crystal.", "Coordinates of k are in the reciprocal axes of the conventional cell."], "values": {"band_gap_eV": 3.33, "gap_type": "indirect", "valence_top_at": "zone-boundary point k = (0, 0.5, 0.5)", "conduction_bottom_at": "Γ", "least_direct_gap_eV": 3.62, "least_direct_gap_at": "Γ", "band_gap_with_spin_orbit_eV": 3.24, "least_direct_gap_with_spin_orbit_eV": 3.53}, "structure": {"cell": {"a": 5.609, "b": 4.231, "c": 7.804, "beta": 94.79}, "sites": [["K", "1a", 0, 0, 0], ["Tl", "1c", 0, 0, 0.5], ["Hg", "2n", 0.486, 0.5, 0.7501], ["F", "2m", 0.2506, 0, 0.3106], ["F", "2m", 0.2508, 0, 0.7332], ["F", "2n", 0.2327, 0.5, 0.5257], ["F", "2n", 0.2692, 0.5, 0.0344]], "relaxed_in": "r²SCAN", "starting_structure": "a calculated one from the Alexandria database"}, "ground_state": {"method": "r²SCAN", "program": "dft", "energy_above_hull_meV_per_atom": 32, "band_gap_eV": 2.12, "band_gap_with_spin_orbit_eV": 2.02, "magnetic_order": "none"}, "run_times": {"this_property": ["HSE06 single point with band energies, 2 runs (12 atoms): 9 s (18 k-points, bands at 1 k-point) and 20 s (48 k-points, bands at 5 k-points) on 16 vCPUs (Intel Xeon).", "HSE06+SOC single point with band energies (12 atoms, 18 k-points, bands at 1 k-point): 2.0 min on 16 vCPUs (Intel Xeon).", "Together these used 39 vCPU-minutes."]}}